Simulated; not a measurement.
{"material": "amorphous SiO₂/largely crystalline HfO₂ with an oxide layer of 75% Al and 25% Sr", "family": "dipole layers between amorphous silica and largely crystalline hafnia", "design": {"dopant": "Al", "codopant": "Sr", "share": 25}, "added_cations_1e14_per_cm2": {"Al": 5.44, "Sr": 1.81}, "method": "Learned potentials made this structure. NEP89 quenched the two films, and PET-MAD relaxed them, and then, with every mass set to 25 u, melted the middle of the stack at 5000 K, held it at 3200 K for 4.5 ps, cooled it to 1400 K in 9 ps and then to 100 K, and relaxed it. r²SCAN at 500 eV (PAW, Γ point, dipole correction) then relaxed it for up to 12 steps, towards 0.12 eV/Å. Atoms tagged 0 stayed where the potentials put them, and those tagged 2 moved as one body. The undoped stacks' and crystalline oxides' values were calculated beforehand in the DFT code, with the same PAW files. A threshold shift is the vacuum step of a blank, which is the same stack with a layer of HfO₂, less this stack's.", "check_against_measurements": "This method missed its check: for six elements, differences between mean shifts were 0.32 V off, where 0.25 was allowed and predicting no change gives 0.44. That supports a large change's direction, and not its size. The other quantities are unchecked. Measured with Al alone, in other stacks: +40 mV for each 10¹⁴/cm² (Suarez-Segovia et al., IEEE Electron Device Letters), and +0.12 V for 0.56 nm of its oxide (Zheng et al., IEEE Transactions on Electron Devices, 2022). Measured with Sr alone, in other stacks: the most negative of five caps of unknown dose (Kirsch et al., Applied Physics Letters, 2008), whose shifts were 0.25 to 0.6 V in size (Sivasubramani et al., VLSI Symposium 2007).", "limits": "There is no silicon channel, gate metal or fixed charge, and the layer was put at the interface by hand. The potentials have no explicit long-range electrostatics. PET-MAD's energies favour large dipoles more than r²SCAN's do, so it probably exaggerates differences between layers. The slab's free faces can set its gap. The melt's height is fixed by an assumed volume for each oxide, which the added thickness mostly repeats.", "note": "This is one small glass. Its step scatters from glass to glass by 0.6 to 1.2 V, depending on the layer, so only the mean of many is a prediction. A state's shares are as the DFT code divides it among the atoms, and another division would give other shares.", "zero_of_the_shifts": "The blank only adds HfO₂ to HfO₂, which should shift nothing, yet its vacuum step lies 0.26 ± 0.05 V from that of the stack with no layer, for an unknown cause. So the zero of these shifts is unsure by about that much, and those from the blank were mostly more negative than the measured ones. This layer's mean shift is negative from the blank and positive from the stack with no layer, so the calculation doesn't show which way it moves a threshold.", "threshold_shift_of_all_cells_V": {"mean": -0.218, "standard_error": 0.081, "cells": 128, "mean_from_the_stack_with_no_layer": 0.046}, "r2SCAN": {"vacuum_step_hafnia_less_silica_eV": -1.826, "slab_gap_eV": 3.51, "highest_filled_state_shares": {"O": 0.94, "Si": 0.04, "Hf": 0.01, "Al": 0.0, "Sr": 0.01}, "lowest_empty_state_shares": {"O": 0.4, "Si": 0.0, "Hf": 0.6, "Al": 0.0, "Sr": 0.0}, "threshold_shift_V": -0.102, "largest_force_left_eV_per_angstrom": 0.09, "dopants": {"Al": {"effective_coordination_number": 4.31, "oxygen_bond_angstrom": 1.823, "share_of_its_oxygens_on_Si": 0.27, "share_of_its_oxygens_on_Hf": 0.77}, "Sr": {"effective_coordination_number": 5.26, "oxygen_bond_angstrom": 2.568, "share_of_its_oxygens_on_Si": 0.55, "share_of_its_oxygens_on_Hf": 0.36}}, "Si_O_Si_bridges": 42, "oxygens_on_one_Si": 12, "O_O_bonds": 0}, "structure_from_the_learned_potentials": {"cell_angstrom": [10.5, 10.5, 28.0], "elements": "O O O O Si O O Si Si Si O O Si O O O O Si Si O O O O O Si Si O Si O O O O O Si Si Si O Si Si Si Si O O O O O O Si O O O O O O O O O O Si Si Si O O Si O O Si O O O Si O O O O O Hf O O Hf O O O O Hf O O O O O O O Hf O Hf O Hf O O Hf O O Hf Hf Hf Hf O Hf Hf O O Hf O O Hf O O O O O O Hf Hf O Hf O O O O O Hf Hf Hf O O Hf O Hf O O Hf O O O O O O Al O O Sr O Al O Al Al O O Al Sr O O Al", "tags": "1011010000011000100100010110010101111111100011011001010111101110100100012111122221221221111122111222111211122112121221212111211212122222122112221111111111111111111", "positions_angstrom": [[1.425, 6.133, 10.65], [8.428, 9.501, 7.164], [1.029, 2.82, 9.481], [0.976, 6.504, 13.441], [6.46, 1.243, 5.688], [8.643, 9.268, 11.885], [7.334, 5.438, 5.405], [0.918, 10.482, 6.202], [5.293, 10.36, 7.932], [8.407, 6.592, 5.863], [3.147, 2.494, 5.771], [7.64, 5.332, 14.884], [7.915, 8.124, 11.084], [2.041, 4.934, 5.741], [6.105, 4.55, 7.654], [6.341, 0.931, 7.28], [5.252, 0.109, 9.537], [0.314, 2.493, 8.015], [7.405, 8.448, 7.86], [2.039, 9.805, 9.843], [0.814, 1.424, 6.924], [8.409, 8.034, 5.033], [5.873, 8.886, 7.471], [4.96, 4.757, 10.175], [0.693, 5.272, 6.609], [5.98, 1.521, 9.942], [3.481, 2.136, 13.861], [3.574, 0.929, 5.816], [9.287, 2.164, 8.408], [5.278, 2.562, 8.923], [3.861, 0.274, 7.292], [3.985, 9.289, 11.783], [2.281, 0.068, 5.304], [0.682, 9.408, 9.008], [1.782, 6.844, 12.091], [8.864, 5.21, 10.834], [1.648, 2.943, 12.06], [0.476, 6.4, 9.316], [9.1, 1.191, 9.72], [6.114, 5.47, 15.309], [2.479, 9.676, 11.417], [7.872, 6.982, 7.355], [10.147, 10.115, 5.253], [5.003, 0.852, 5.018], [6.418, 7.726, 11.654], [0.125, 7.961, 9.412], [0.218, 3.897, 7.274], [2.017, 1.807, 13.232], [5.806, 2.351, 11.324], [9.927, 5.966, 5.838], [1.153, 6.205, 7.836], [5.186, 4.3, 12.764], [7.592, 0.254, 5.027], [1.524, 8.456, 11.971], [3.555, 4.084, 7.782], [7.529, 1.083, 9.908], [3.389, 6.586, 12.456], [7.417, 4.448, 11.018], [0.419, 2.976, 11.02], [6.264, 4.364, 6.023], [5.864, 3.992, 11.351], [9.983, 10.402, 9.376], [9.628, 5.466, 9.391], [4.898, 4.13, 8.695], [9.79, 1.781, 11.093], [6.743, 2.852, 5.573], [3.355, 4.049, 6.156], [9.976, 4.236, 11.545], [0.94, 9.397, 7.406], [4.732, 4.597, 5.467], [8.635, 9.6, 5.555], [7.635, 8.403, 9.471], [4.485, 9.552, 21.167], [5.326, 3.985, 15.52], [0.581, 7.842, 19.225], [8.416, 6.385, 17.371], [1.74, 6.532, 15.346], [7.254, 0.806, 22.926], [1.956, 9.55, 20.961], [0.714, 2.553, 22.549], [7.253, 7.808, 22.938], [5.1, 1.167, 16.037], [7.253, 4.301, 22.933], [4.81, 4.306, 22.975], [5.106, 8.141, 12.94], [4.81, 7.8, 22.978], [4.489, 2.555, 21.162], [5.779, 6.085, 16.811], [8.261, 0.757, 19.406], [8.459, 4.172, 19.184], [0.356, 9.847, 17.539], [3.391, 9.794, 17.497], [5.958, 2.553, 22.555], [9.732, 9.552, 21.17], [4.34, 4.358, 17.438], [3.269, 6.018, 17.412], [7.155, 2.413, 18.884], [4.811, 0.805, 22.978], [7.204, 6.061, 20.978], [5.957, 9.552, 22.559], [3.147, 4.33, 19.298], [3.134, 7.849, 19.162], [6.947, 9.511, 18.803], [0.708, 6.053, 22.551], [1.869, 2.662, 18.855], [1.873, 9.489, 18.856], [2.769, 0.835, 19.337], [3.37, 7.803, 21.446], [5.953, 6.054, 22.559], [9.835, 4.376, 16.168], [5.899, 9.274, 16.947], [8.617, 7.804, 21.46], [3.403, 2.527, 17.466], [7.203, 9.554, 20.974], [7.064, 6.092, 18.777], [4.487, 6.055, 21.159], [10.066, 4.307, 22.98], [8.376, 9.657, 17.423], [2.007, 7.806, 22.925], [5.262, 6.39, 14.259], [9.733, 6.056, 21.166], [1.762, 6.096, 18.849], [6.813, 0.081, 15.416], [6.672, 1.741, 14.241], [3.373, 4.304, 21.443], [6.142, 9.303, 14.118], [5.92, 4.188, 18.62], [1.96, 2.555, 20.961], [5.718, 0.901, 18.667], [2.007, 4.3, 22.918], [4.345, 7.976, 17.274], [3.375, 0.803, 21.444], [8.621, 4.305, 21.458], [10.066, 0.804, 22.978], [9.736, 2.557, 21.166], [0.712, 9.55, 22.55], [8.335, 7.857, 19.33], [8.624, 0.804, 21.455], [2.006, 0.801, 22.914], [5.812, 7.672, 18.893], [9.756, 8.022, 17.656], [1.957, 6.059, 20.965], [10.064, 7.801, 22.982], [7.209, 2.559, 20.972], [8.335, 2.29, 17.28], [0.648, 4.351, 18.709], [2.859, 4.996, 14.832], [9.509, 0.665, 17.17], [2.031, 0.425, 12.309], [8.879, 0.457, 15.411], [9.036, 2.722, 14.411], [8.734, 6.702, 11.404], [5.048, 2.315, 14.638], [0.736, 1.606, 14.165], [3.98, 5.29, 13.54], [9.713, 3.616, 17.785], [3.15, 7.872, 15.553], [0.814, 6.606, 17.158], [9.048, 5.9, 15.788], [10.18, 9.551, 13.621], [0.204, 1.994, 17.871], [9.836, 7.476, 15.481], [4.264, 0.866, 17.57]]}, "structure_after_r2SCAN": {"cell_angstrom": [10.5, 10.5, 28.0], "elements": "O O O O Si O O Si Si Si O O Si O O O O Si Si O O O O O Si Si O Si O O O O O Si Si Si O Si Si Si Si O O O O O O Si O O O O O O O O O O Si Si Si O O Si O O Si O O O Si O O O O O Hf O O Hf O O O O Hf O O O O O O O Hf O Hf O Hf O O Hf O O Hf Hf Hf Hf O Hf Hf O O Hf O O Hf O O O O O O Hf Hf O Hf O O O O O Hf Hf Hf O O Hf O Hf O O Hf O O O O O O Al O O Sr O Al O Al Al O O Al Sr O O Al", "tags": "1011010000011000100100010110010101111111100011011001010111101110100100012111122221221221111122111222111211122112121221212111211212122222122112221111111111111111111", "positions_angstrom": [[1.274, 6.152, 10.6], [8.428, 9.501, 7.164], [1.028, 2.844, 9.457], [0.851, 6.455, 13.385], [6.46, 1.243, 5.688], [8.587, 9.325, 11.804], [7.334, 5.438, 5.405], [0.918, 10.482, 6.202], [5.293, 10.36, 7.932], [8.407, 6.592, 5.863], [3.147, 2.494, 5.771], [7.604, 5.639, 14.537], [7.816, 8.171, 11.069], [2.041, 4.934, 5.741], [6.105, 4.55, 7.654], [6.341, 0.931, 7.28], [5.238, 0.099, 9.533], [0.314, 2.493, 8.015], [7.405, 8.448, 7.86], [1.944, 9.801, 9.826], [0.814, 1.424, 6.924], [8.409, 8.034, 5.033], [5.873, 8.886, 7.471], [4.93, 4.75, 10.182], [0.693, 5.272, 6.609], [5.954, 1.506, 9.922], [3.454, 2.267, 13.649], [3.574, 0.929, 5.816], [9.287, 2.164, 8.408], [5.282, 2.566, 8.909], [3.861, 0.274, 7.292], [3.847, 9.399, 11.742], [2.281, 0.068, 5.304], [0.604, 9.405, 8.984], [1.62, 6.87, 12.018], [8.778, 5.239, 10.784], [1.635, 3.074, 11.956], [0.369, 6.415, 9.253], [9.073, 1.202, 9.717], [6.104, 5.707, 15.02], [2.334, 9.727, 11.404], [7.872, 6.982, 7.355], [10.147, 10.115, 5.253], [5.003, 0.852, 5.018], [6.302, 7.85, 11.606], [0.001, 7.966, 9.344], [0.218, 3.897, 7.274], [1.972, 1.937, 13.126], [5.714, 2.309, 11.302], [9.927, 5.966, 5.838], [1.153, 6.205, 7.836], [5.111, 4.189, 12.739], [7.592, 0.254, 5.027], [1.398, 8.49, 11.975], [3.555, 4.084, 7.782], [7.509, 1.116, 9.92], [3.204, 6.563, 12.341], [7.372, 4.402, 11.018], [0.382, 3.038, 10.959], [6.264, 4.364, 6.023], [5.829, 3.934, 11.31], [9.927, 10.405, 9.37], [9.522, 5.478, 9.332], [4.898, 4.13, 8.695], [9.783, 1.818, 11.076], [6.743, 2.852, 5.573], [3.355, 4.049, 6.156], [9.905, 4.275, 11.499], [0.94, 9.397, 7.406], [4.732, 4.597, 5.467], [8.635, 9.6, 5.555], [7.595, 8.418, 9.454], [4.146, 9.951, 20.706], [5.408, 4.218, 15.288], [0.279, 8.208, 18.742], [8.307, 6.633, 17.062], [1.91, 6.739, 15.085], [6.915, 1.205, 22.466], [1.617, 9.95, 20.5], [0.375, 2.952, 22.088], [6.914, 8.207, 22.477], [5.079, 1.552, 15.663], [6.914, 4.7, 22.472], [4.471, 4.706, 22.514], [5.006, 8.331, 12.909], [4.471, 8.2, 22.517], [4.15, 2.954, 20.701], [5.65, 6.463, 16.422], [7.987, 1.164, 18.936], [8.152, 4.555, 18.777], [0.026, 10.294, 17.186], [3.098, 10.179, 17.025], [5.62, 2.952, 22.095], [9.393, 9.951, 20.709], [4.041, 4.689, 16.902], [3.022, 6.429, 16.996], [6.825, 2.827, 18.419], [4.473, 1.204, 22.517], [6.866, 6.46, 20.517], [5.618, 9.951, 22.098], [2.848, 4.718, 18.816], [2.839, 8.254, 18.736], [6.64, 9.926, 18.396], [0.37, 6.452, 22.091], [1.614, 3.052, 18.4], [1.578, 9.886, 18.404], [2.412, 1.217, 18.909], [3.032, 8.202, 20.986], [5.614, 6.453, 22.098], [9.758, 4.766, 15.774], [5.604, 9.699, 16.601], [8.279, 8.204, 20.999], [3.174, 2.844, 17.025], [6.864, 9.953, 20.513], [6.8, 6.437, 18.319], [4.149, 6.454, 20.698], [9.727, 4.706, 22.519], [8.023, 10.129, 16.952], [1.668, 8.205, 22.464], [5.22, 6.479, 13.9], [9.395, 6.455, 20.705], [1.438, 6.513, 18.389], [6.768, 0.428, 15.1], [6.694, 2.023, 13.871], [3.035, 4.703, 20.983], [6.103, 9.552, 13.898], [5.612, 4.556, 18.161], [1.621, 2.954, 20.5], [5.406, 1.28, 18.3], [1.668, 4.699, 22.457], [4.147, 8.38, 16.93], [3.037, 1.202, 20.983], [8.283, 4.704, 20.998], [9.728, 1.203, 22.517], [9.397, 2.956, 20.705], [0.373, 9.95, 22.09], [8.021, 8.305, 18.856], [8.285, 1.203, 20.995], [1.668, 1.2, 22.454], [5.524, 8.037, 18.488], [9.405, 8.484, 17.191], [1.619, 6.458, 20.504], [9.726, 8.2, 22.521], [6.87, 2.958, 20.511], [8.066, 2.744, 16.858], [0.362, 4.79, 18.286], [3.014, 5.077, 14.825], [9.251, 1.129, 16.831], [1.86, 0.507, 12.251], [8.808, 0.891, 15.073], [9.033, 3.09, 14.034], [8.596, 6.713, 11.368], [5.087, 2.654, 14.207], [0.715, 1.846, 14.089], [3.948, 5.343, 13.344], [9.437, 4.046, 17.379], [3.292, 8.137, 14.993], [0.645, 7.134, 16.578], [8.973, 6.301, 15.422], [10.066, 9.919, 13.489], [-0.083, 2.432, 17.498], [9.292, 8.036, 15.18], [4.076, 1.21, 17.056]]}, "run_times": ["melt and quench of 2 cells with the learned potential PET-MAD, 64 runs (163 atoms): 3,071 to 5,896 s each on 4 vCPUs (AMD EPYC, Intel Xeon).", "r²SCAN relaxation, 128 runs (163 atoms): 116 to 960 s each on 16 vCPUs (AMD EPYC, Intel Xeon).", "HSE06 single point, 4 runs (163 atoms): 497 to 855 s each on 16 vCPUs (AMD EPYC, Intel Xeon)."]}